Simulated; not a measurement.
{"formula": "Tl2Ge2Se5", "space_group": "C2/c", "property": "refractive index and optical absorption", "method": {"name": "r²SCAN+rVV10 by independent particles, moved to HSE06's gap, without excitons, local fields, phonons or spin–orbit coupling", "program": "dft", "known_error": "In our tests on 54 crystals with direct gaps over 1.2 eV, it missed the refractive index measured below the gap by 3% on average, while Abbe numbers were about a quarter too high, and absorption near the edge was often only half the measured."}, "notes": ["If p, d or f levels of Tl form a band edge, spin–orbit coupling mixes them, which can brighten a weak or forbidden transition, though not one that parity forbids, and can shrink the spread between polarisations.", "The onsets share the error of HSE06's gap. In our tests on 150 semiconductors to which it gave 1 to 4 eV, HSE06 missed the measured gap by 0.3 eV on average, and was up to about 1 eV too narrow in ionic ones.", "The remaining notes are on the crystal's structure and ground state.", "The gap in r²SCAN+rVV10 is typically 20 to 30% too narrow, by our tests."], "caution": "Some of these results are doubtful; see the notes after them.", "structure": {"cell": {"a": 15.604, "b": 15.494, "c": 9.002, "beta": 107.2}, "sites": [["Tl", "8f", 0.1397, 0.0601, 0.0962], ["Tl", "8f", 0.1727, 0.3685, 0.405], ["Ge", "8f", 0.068, 0.2022, 0.6104], ["Ge", "8f", 0.1079, 0.375, 0.913], ["Se", "4e", 0, 0.5307, 0.25], ["Se", "4e", 0, 0.8953, 0.25], ["Se", "8f", 0.0458, 0.2843, 0.0663], ["Se", "8f", 0.1209, 0.1225, 0.4431], ["Se", "8f", 0.1846, 0.287, 0.7739], ["Se", "8f", 0.217, 0.4568, 0.0834]], "relaxed_in": "r²SCAN+rVV10", "starting_structure": "a measured one from the Crystallography Open Database"}, "values": {"refractive_index_at_long_wavelengths": 2.77, "electronic_permittivity": 7.69, "refractive_index_at_589_nm": 3.18, "refractive_index_at_589_nm_by_polarisation": {"at 12° from a": 3.12, "along b": 3.14, "at 29° from c": 3.26}, "birefringence_at_long_wavelengths": 0.06, "birefringence_at_589_nm": 0.145, "abbe_number": null, "onset_of_direct_absorption_at_1_per_μm_eV": 2.3, "onset_above_band_gap_eV": 0.18, "onset_of_direct_absorption_at_10_per_μm_eV": 2.6, "direct_absorption_at_589_nm_per_μm": 0, "efficiency_of_an_ideal_solar_cell_0.5_μm_thick_by_direct_absorption_percent": 15.1}, "ground_state": {"method": "r²SCAN+rVV10", "program": "dft", "energy_above_hull_meV_per_atom": 0, "magnetic_order": "none"}, "notes_on_the_results": {"notes": ["Every transition is moved up by 0.45 eV, which makes the least direct gap 2.25 eV, as in HSE06. The band gap in HSE06 is 2.12 eV, and without phonons nothing is absorbed between the two.", "The transition across r²SCAN+rVV10's least direct gap, at Γ, is weak: its Kane energy 2|p|²/m is 0.13 eV, as a mean over polarisations. The first transition at that point whose mean Kane energy is 1 eV or more lies 0.74 eV higher.", "Some polarisation reaches 1 per μm at 2.27 eV, and at 2.38 eV all of them do, a spread of 0.12 eV. The first polarisation lies at 8° from c and the last at 22° from a, 59° apart.", "Up to 9 eV, the mean ε₂, smoothed by 0.1 eV, has a peak of 12 at 5.0 eV.", "The mean index rises by 0.5421 from 656 to 486 nm, for an Abbe number of 4.0, which doesn't count, since the crystal absorbs at or near those wavelengths.", "Sunlight (AM1.5G) offers 12.1 mA/cm² above the band gap of 2.12 eV, of which a film 500 nm thick on a mirror, with no reflection at its front, absorbs 9.1 by direct transitions. With only the radiative loss of a perfect absorber with that gap, a film's efficiency would be 15.1%.", "Spin–orbit coupling, which is left out, narrows the least direct gap by 0.09 eV, and may move the onsets by as much."]}, "run_times": {"this_property": ["HSE06 single point with band energies (36 atoms, 9 k-points, bands at 7 k-points): 1.8 min on 32 vCPUs (Intel Xeon).", "r²SCAN+rVV10 single point with independent-particle optics (36 atoms, 18 k-points, 451 bands, k·p interpolation between the k-points): 54 s on 16 vCPUs (AMD EPYC).", "r²SCAN+rVV10 single point with independent-particle optics (36 atoms, 18 k-points, 1 k-point for the optics, 66 empty bands): 77 s on 16 vCPUs (Intel Xeon).", "Together these used 92 vCPU-minutes."]}}